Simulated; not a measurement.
{"formula": "HgF2", "space_group": "Fm-3m", "property": "relaxed structure and ground state", "method": {"name": "r²SCAN+D4", "program": "dft", "in_general": "The crystal is relaxed with density functional theory in a plane-wave PAW code, using r²SCAN+D4, with spin. That is r²SCAN, a meta-GGA functional, with the D4 correction for dispersion forces. DFT starts from a learned potential's guess (PET-MAD or PET-OMat) where that lies near the starting structure, and from the starting structure too where the guess goes far. A few collinear magnetic orders are tried wherever a moment survives, and the relaxation keeps the starting symmetry unless such an order lowers it. All this is at 0 K, for perfectly ordered crystals, without zero-point energy, spin–orbit coupling or a Hubbard U. D4 adds an attraction between pairs of atoms, whose strength goes by their elements, their numbers of neighbours and their estimated charges, and a term for triples. For many elements the pairs' strength can change abruptly with the number of neighbours, which put steps of up to 40 meV per atom in the energies of their measured crystals as we scaled the cells. Such steps turned up with Be, Na, Mg, K, Ca, Cr, Mn, Fe, Co, Ni, Rb, Sr, Tc, Ru, Pd, In, Sn, Cs, Ba, Eu, Re, Os, Tl and Pb, though seldom with some of them. Smaller ones, of up to about 7 meV per atom, also turned up with some of the other elements, most often Mo and W."}, "values": {"volume_Å3_per_atom": 14.13, "density_g_per_cm3": 9.35, "formation_energy_eV_per_atom": -1.635, "band_gap_eV": 1.5, "least_direct_gap_eV": 1.5, "magnetic_order": "none"}, "structure": {"cell": {"a": 5.535}, "sites": [["Hg", "4a", 0, 0, 0], ["F", "8c", 0.25, 0.25, 0.25]], "relaxed_in": "r²SCAN+D4", "starting_structure": "a measured one from the Crystallography Open Database", "before_relaxation": {"space_group": "Fm-3m", "cell": {"a": 5.54}, "sites": [["Hg", "4a", 0, 0, 0], ["F", "8c", 0.25, 0.25, 0.25]]}}, "measured": ["Measured at an unlisted temperature: a = 5.540 Å (Ebert and Woitinek, Zeitschrift für anorganische und allgemeine Chemie, 1933; COD 1010580). Cells that old were often given in kX units, and so may be 0.2% too short. The relaxed volume is 0.3% smaller."], "notes_on_the_results": {"notes": ["Relaxed HgF₂: space group Fm-3m, 3 atoms in the primitive cell, 14.13 Å³ per atom, 9.35 g/cm³", "Neighbours: Hg has 8 F at 2.40 Å [HgF₈ cube]. F has 4 Hg at 2.40 Å. The shortest Hg–Hg distance is 3.91 Å.", "Formation energy: −1.635 eV per atom, from solid Hg (space group R-3m) and F₂ molecules.", "Magnetism: no moments survive from a start with parallel spins.", "Band gap (r²SCAN+D4): 1.50 eV, direct, at Γ."]}, "run_times": {"this_calculation": ["r²SCAN+D4 single point (3 atoms, 6×6×6 k-mesh, spin-polarised): 2 s on 4 vCPUs (AMD EPYC).", "r²SCAN+D4 relaxation, 2 runs (3 atoms): 4 s (6×6×6 k-mesh, 4 steps) and 6 s (1,024 k-points, 2 steps) on 4 vCPUs.", "r²SCAN+D4 single point with band energies, 2 runs (3 atoms, 6×6×6 k-mesh): 1 s (bands at 2 k-points) and 2 s (bands at 68 k-points) on 4 vCPUs.", "Together these used 60 vCPU-seconds."]}}